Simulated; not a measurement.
{"formula": "Cu2Ag4Au5", "space_group": "Pbam", "property": "relaxed structure and formation energy", "method": {"name": "r²SCAN", "program": "dft", "known_error": "On alloys and other crystals with few anions or none in our tests, it missed measured formation enthalpies by 0.05 eV per atom and volumes by 1.5% on average. Its competing phases and elements may have used any of our builds. Put on one zero, their energies agreed within 0.13 meV per atom in nine of ten, but about one magnetic run in fifty ended in another state."}, "notes": ["A learned potential took the relaxation's first steps, and DFT finished it. No distortion of lower symmetry was looked for, except any that an order of spins or orbitals brings, so the crystal may be unstable against one.", "The values with spin–orbit coupling rest on a further run, with no atom moved. All the others leave it out.", "The hull is built from a list of measured and predicted phases of these elements, in the same method. Most of those were relaxed by a learned potential and then loosely by DFT, which in a few left the potential's cell as it was.", "In our tests the cohesive energies of 22 transition metals missed by 0.4 eV per atom on average, and a compound carries its elements' errors in proportion.", "The states at the Fermi level are averaged over about 0.1 eV.", "A label such as Ag1 counts that element's sites, in the structure's order.", "The formation energy is relative to fcc Cu, fcc Ag and fcc Au.", "Our list of phases has no other structure of this formula, so none was compared."], "structure": {"cell": {"a": 7.318, "b": 17.349, "c": 2.858}, "sites": [["Cu", "4g", 0.0487, 0.3107, 0], ["Ag", "4g", 0.068, 0.8474, 0], ["Ag", "4g", 0.2055, 0.5742, 0], ["Au", "2b", 0, 0, 0.5], ["Au", "4h", 0.1439, 0.4323, 0.5], ["Au", "4h", 0.2503, 0.2172, 0.5]], "relaxed_in": "r²SCAN", "before_relaxation": {"source": "a calculated one from the Alexandria database", "space_group": "Pbam", "cell": {"a": 7.411, "b": 17.557, "c": 2.891}, "sites": [["Cu", "4g", 0.0475, 0.3114, 0], ["Ag", "4g", 0.0714, 0.8481, 0], ["Ag", "4g", 0.2088, 0.5748, 0], ["Au", "2b", 0, 0, 0.5], ["Au", "4h", 0.1405, 0.434, 0.5], ["Au", "4h", 0.2486, 0.2174, 0.5]]}}, "values": {"formation_energy_eV_per_atom": -0.048, "energy_above_hull_meV_per_atom": 22, "cohesive_energy_eV_per_atom": 3.36, "band_gap_eV": 0.0, "states_at_fermi_level_per_eV_per_atom": 0.25, "unenhanced_sommerfeld_coefficient_mJ_per_K2_per_mol_of_atoms": 0.59, "density_g_per_cm3": 14.12, "volume_Å3_per_atom": 16.5, "magnetic_order": "none", "formation_energy_with_spin_orbit_eV_per_atom": -0.05, "band_gap_with_spin_orbit_eV": 0.0, "states_at_fermi_level_with_spin_orbit_per_eV_per_atom": 0.26, "dimensions_of_bonding": 3, "is_polar": false, "nearest_neighbours_Å": {"Cu–Au": 2.62, "Cu–Ag": 2.73, "Ag–Ag": 2.86, "Au–Au": 2.86}, "neighbours": {"Cu": "6 Au (2 at 2.62, 2 at 2.64 and 2 at 2.65 Å), 3 Ag (1 at 2.73, 1 at 2.87 and 1 at 2.88 Å) and 2 Cu at 2.86 Å", "Ag1": "3 Ag (2 at 2.86 and 1 at 2.98 Å), 2 Cu at 2.87 and 2.88 Å and 8 Au at 2.94 to 3.05 Å", "Ag2": "1 Cu at 2.73 Å, 3 Ag (2 at 2.86 and 1 at 2.98 Å) and 8 Au (4 at 2.88, 2 at 2.89 and 2 at 2.93 Å) [anticuboctahedron]", "Au1": "4 Au at 2.86 Å and 8 Ag (4 at 2.89 and 4 at 3.05 Å) [cuboctahedron]", "Au2": "2 Cu at 2.64 Å, 4 Au (3 at 2.86 and 1 at 3.15 Å) and 6 Ag (2 at 2.88, 2 at 2.93 and 2 at 2.94 Å) [anticuboctahedron]", "Au3": "4 Cu (2 at 2.62 and 2 at 2.65 Å), 2 Au at 2.86 Å and 6 Ag (2 at 2.88, 2 at 2.95 and 2 at 2.99 Å)"}, "lowest_mixture_of_other_formulas": [{"formula": "AgAu", "space_group": "P4/mmm", "share_of_atoms": 0.636, "formation_energy_eV_per_atom": -0.079, "structure_is_by_analogy": true}, {"formula": "Cu3Au", "space_group": "Pm-3m", "share_of_atoms": 0.182, "formation_energy_eV_per_atom": -0.041, "structure_is_from": "the Materials Project"}, {"formula": "CuAgAu2", "space_group": "P4/mmm", "share_of_atoms": 0.182, "formation_energy_eV_per_atom": -0.069, "structure_is_from": "Alexandria"}], "energy_above_that_mixture_meV_per_atom": 22}, "notes_on_the_results": {"notes": ["No lower state came from starting with parallel spins."]}, "run_times": {"relaxation_and_ground_state": ["The learned potential PET-MAD, first guess at the structure, which DFT may not use (22 atoms): 15 s on 4 vCPUs (Intel Xeon).", "r²SCAN single point, 2 runs (22 atoms): 70 s (24 k-points, spin-polarised) and 78 s (84 k-points, light settings) on 4 vCPUs (Intel Xeon).", "r²SCAN single point, 3 runs (22 atoms): from 20 s (84 k-points, spin-polarised, light settings) to 31 s (240 k-points) on 16 vCPUs (Intel Xeon), summing to 77 s.", "r²SCAN relaxation, 2 runs (22 atoms, 4 steps): 40 s (120 k-points) and 43 s (240 k-points) on 16 vCPUs (Intel Xeon).", "r²SCAN single point with band energies (22 atoms, 132 k-points, bands at 150 k-points): 77 s on 16 vCPUs (Intel Xeon).", "r²SCAN single point with density of states (22 atoms, 56 k-points, 448-point k-mesh for the density of states): 33 s on 16 vCPUs (Intel Xeon).", "r²SCAN+SOC single point with density of states (22 atoms, 56 k-points, 448-point k-mesh for the density of states): 2.6 min on 16 vCPUs (Intel Xeon).", "Together these used 2.1 vCPU-hours."]}}